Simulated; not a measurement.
{"property": "XPS core-level shifts at a defect", "host": "germanium", "formula": "Ge", "space_group": "Fd-3m", "defect": "In on a site of Ge next to P on a site of Ge", "symbol": "In_Ge–P_Ge(0)", "charge": 0, "series": ["Core-level shifts of In in germanium", "Core-level shifts of P in germanium", "Core-level shifts of the host's atoms around a guest on a site of Ge next to P on a site of Ge in germanium"], "method": "Every value is calculated by DFT, and not measured, in the plane-wave PAW program VASP 6.6.1. The cell has 216 sites, on the measured lattice (at 298 K, doi:10.1107/S0021889875010965), with one mean-value k-point, a cutoff of 410 eV, a finer grid for the density than usual and the PAW files Ge_GW, In_d and P_GW. The Ge that gets a hole has Ge_d_GW instead, whose d shell is in the valence, both with the hole and without, but not in the relaxation or the table of atoms. The start is the lowest state of this charge in an earlier search of many sites, shapes and spins, in r²SCAN and HSE06. Its relaxation is in the meta-GGA r²SCAN, as a closed shell. That state's bonds, charges and core levels are used to choose at most three atoms, within 5.5 Å of the defect. On that structure, r²SCAN, the screened hybrid HSE06 and the GGA PBEsol give each one's binding energy as the difference of two total energies (ΔSCF), without and with a whole core hole. Its electron leaves the cell, the valence electrons relax, and the atoms and the other core electrons are held. The hole has no spin, and there is no spin–orbit coupling. Such an energy holds a constant of the PAW file, so only its shift is given, from a reference in the same supercell. Our own code aligns each cell with the perfect one by its far atoms' core levels, and takes out the potential of a charged defect's images, as Kumagai and Oba's point charges (Phys. Rev. B 89, 195205) in the crystal's calculated static permittivity. Bader charges are from critic2, with the smooth valence density summed in the whole density's basins, so they can differ from all-electron ones. The warm-ups start from neutral atoms' density, which in a charged cell draws a harmless warning from VASP's mixer (BRMIX).", "definitions": "A positive shift is to a higher binding energy. It's that between two peaks of one sample, with one Fermi level, in the limit of few defects. A defect that moves the Fermi level also moves all the peaks together, which isn't counted. A charged defect's own potential is counted, with no screening by free carriers or by a nearby defect of the other sign. The initial-state part is from the Kohn–Sham core level in the ground state, and the screening part is the rest, which is negative where the electrons screen the hole better than at the reference. The final state is the one that an SCF with a closed shell reached, and there are no satellites, widths or intensities. Few atoms lie beside a dilute defect, so a shift doesn't show that its peak could be seen. A small v is a vacancy.", "lab_check": "This method missed its lab check, whose mark was a mean miss of 25%. On 36 shifts of a host's atom with one or two known bonds changed, r²SCAN's mean miss was 0.63 eV, or 56% of the measured shifts' mean size (59% in HSE06 and 52% in PBEsol). Of the 34 that were measured at 0.3 eV or more, it gave 33 the right sign and 1 almost no shift, but it gave the smaller shift of Si–H in silicon the wrong sign. All are lines of O, C, Si, Ge or As, so no metal's line was checked, and none was measured at a lone defect in a bulk crystal. They are of the same bond at a surface, at an interface or in a film, where its strain, screening and charge differ. Our shift was too large in 13 of the 14 where our defect was charged (mostly O–H), and too small in 15 of the 22 where it was neutral. On 6 shifts between two forms of a guest, mostly in heavily doped or implanted samples, r²SCAN's mean miss was 2.55 eV (89%), with every sign right. Most of that miss is from two shifts in SiO₂ between forms of opposite charge, which it made about 2.5 times too large.", "known_error": "In our tests in r²SCAN, a cell about twice as large moved 35 shifts at 16 charged defects by a mean 0.02 eV (1.5% of their mean size) and at most 0.08, and 12 shifts at 6 neutral ones by a mean 0.04 eV (6%) and at most 0.15, at a deep defect in silicon. A cutoff of 600 eV with harder PAW files for the light elements moved 20 shifts by a mean 0.01 eV (0.7%). Like atoms' core levels in the perfect cells differ by up to 0.04 eV, and mostly by under 0.01, so a shift of under 0.1 eV means little. Searching 61 defects again, with three times the random moves, found a lower state at 7 of their 183 stable charges (4%).", "notes": ["With one k-point, atoms that should be alike beside a deep defect in silicon can differ in their places and shifts, and the most shifted of them is the one given. This host's narrow gap probably gives it the same error.", "In our tests on a few gas molecules, the frozen core of this PAW file for P made P 2p shifts about 8% larger than all-electron ΔSCF's in PySCF."], "lines": [{"line": "In 3d", "atom": "In1", "which": "the defect's own In", "neighbours_in_r²SCAN": "1 P at 2.56 Å and 3 Ge at 2.56 Å", "Bader_charge_in_r²SCAN_e": 0.51, "against": "the line of In_Ge(-1) in the same crystal", "shift_eV": {"r²SCAN": 0.53, "HSE06": 0.54, "PBEsol": 0.48}, "agreement_between_methods": "The three methods agree on the sign. They span 0.06 eV, or 12% of their mean size.", "parts_in_r²SCAN_eV": {"initial_state": 0.47, "screening": 0.06}, "alignment_and_images_included_in_r²SCAN_eV": 0.15, "reference_sites_in_r²SCAN": [{"neighbours": "4 Ge at 2.55 to 2.56 Å", "Bader_charge_e": 0.38}]}, {"line": "P 2p", "atom": "P2", "which": "the defect's own P", "neighbours_in_r²SCAN": "3 Ge at 2.39 Å and 1 In at 2.56 Å", "Bader_charge_in_r²SCAN_e": -0.67, "against": "the line of P_Ge(+1) in the same crystal", "note": "With the hole in the reference the lowest empty level lies only 0.19 eV in PBEsol above the highest filled one, at this k-point. So some charge may have fallen towards that hole, or another final state may lie close by, and this shift is less sure.", "shift_eV": {"r²SCAN": -0.62, "HSE06": -0.62, "PBEsol": -0.55}, "agreement_between_methods": "The three methods agree on the sign. They span 0.07 eV, or 12% of their mean size.", "parts_in_r²SCAN_eV": {"initial_state": -0.68, "screening": 0.06}, "alignment_and_images_included_in_r²SCAN_eV": -0.12, "reference_sites_in_r²SCAN": [{"neighbours": "4 Ge at 2.42 Å", "Bader_charge_e": -0.59}]}, {"line": "Ge 2p", "atom": "Ge3", "which": "the Ge whose bonds the defect changes most, or one of several such, which is on or near a site of its own, 2.4 Å from the nearest part of the defect", "neighbours_in_r²SCAN": "1 P at 2.39 Å and 3 Ge at 2.45 to 2.47 Å", "Bader_charge_in_r²SCAN_e": 0.17, "against": "the line of Ge in the perfect crystal", "shift_eV": {"r²SCAN": 0.38, "HSE06": 0.39, "PBEsol": 0.33}, "agreement_between_methods": "The three methods agree on the sign. They span 0.06 eV, or 16% of their mean size.", "parts_in_r²SCAN_eV": {"initial_state": 0.34, "screening": 0.04}, "alignment_and_images_included_in_r²SCAN_eV": 0.03, "reference_sites_in_r²SCAN": [{"neighbours": "4 Ge at 2.45 Å", "Bader_charge_e": 0.0}]}], "structure_in_r²SCAN": {"shape": "One In lies on a 4-fold site of Ge, with 1 P at 2.56 Å and 3 Ge at 2.56 Å. One P lies on a 4-fold site of Ge, with 3 Ge at 2.39 Å and 1 In at 2.56 Å. Those two atoms are 2.56 Å apart.", "largest_force_eV_per_Å": 0.03, "triplet_above_the_closed_shell_at_this_structure_and_k_point_eV": 0.68, "nearest_and_most_shifted_atoms": {"columns": "atom, x, y and z (Å from the defect's middle), Bader charge (e), and initial-state shift (eV; Ge 2p, In 3d and P 2p) from its own site in the perfect crystal, or for one of the defect's own atoms from its reference. The initial-state shifts of Ge are rough here, with the d shell frozen, which has moved them by up to 0.6 eV, or more than their size", "rows": ["In1 0.739 0.739 0.740 +0.51 +0.47", "P2 -0.739 -0.739 -0.740 -0.67 -0.68", "Ge3 0.721 -2.076 -2.075 +0.17 +0.40", "Ge4 -2.076 0.722 -2.075 +0.17 +0.40", "Ge5 -2.075 -2.075 0.724 +0.16 +0.38", "Ge6 -0.726 2.224 2.221 -0.13 -0.44", "Ge7 2.224 -0.726 2.221 -0.13 -0.44", "Ge8 2.225 2.225 -0.727 -0.12 -0.42", "Ge9 -3.496 -0.672 -3.496 +0.00 +0.06", "Ge10 -0.672 -3.497 -3.496 +0.00 +0.06", "Ge11 -3.496 -3.497 -0.669 +0.00 +0.05", "Ge12 -3.462 2.166 -0.625 +0.00 +0.10", "Ge13 2.166 -3.462 -0.625 +0.00 +0.10", "Ge14 -3.461 -0.625 2.167 +0.00 +0.10", "Ge15 -0.625 -3.462 2.167 +0.00 +0.10", "Ge16 2.168 -0.626 -3.463 +0.00 +0.10"]}, "references": {"In_Ge(-1)": "One In lies on a 4-fold site of Ge, with 4 Ge at 2.55 to 2.56 Å.", "P_Ge(+1)": "One P lies on a 4-fold site of Ge, with 4 Ge at 2.42 Å."}, "primitive_cell_Å": ["0.0000 2.8289 -2.8289", "-2.8285 -2.8288 0.0000", "0.0000 2.8289 2.8289"], "supercell_matrix": [[3, 6, 3], [3, 0, 3], [3, 0, -3]], "nearest_image_Å": 17}, "run_times": ["r²SCAN relaxation in VASP, with core levels and a triplet's single point, 3 runs (216 atoms): 946 to 1,242 s each on 16 vCPUs (AMD EPYC, Intel Xeon).", "r²SCAN relaxation of the perfect cell in VASP, with core levels (216 atoms): 403 s on 16 vCPUs (AMD EPYC).", "r²SCAN single point in VASP, and its Bader charges in critic2, 4 runs (216 atoms): 897 to 1,464 s each on 16 vCPUs (AMD EPYC, Intel Xeon).", "r²SCAN single points without a core hole and with each, in VASP, from a semilocal warm-up, 5 runs (216 atoms): 992 to 3,119 s each on 16 vCPUs (AMD EPYC, Intel Xeon).", "HSE06 single point without a core hole, in VASP, from a semilocal warm-up, 6 runs (216 atoms): 1,335 to 2,845 s each on 16 vCPUs (AMD EPYC, Intel Xeon).", "HSE06 single point with a core hole, in VASP, from a semilocal warm-up, 6 runs (216 atoms): 1,588 to 2,393 s each on 16 vCPUs (AMD EPYC).", "PBEsol single points without a core hole and with each, in VASP, from a semilocal warm-up, 5 runs (216 atoms): 379 to 1,945 s each on 16 vCPUs (AMD EPYC).", "PBEsol single point without a core hole, in VASP, from a semilocal warm-up (216 atoms): 180 s on 16 vCPUs (AMD EPYC)."]}